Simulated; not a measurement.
{"reaction": "WO2Cl2 + HF → WO2FCl + HCl", "what": "Exchange of Cl in dichlorodioxotungsten with HF, in the gas", "about": "Each species is calculated as one uncharged molecule in vacuum, in its lowest form found, whatever its form in a real solid, liquid or vapour. Molecules are chosen to fill series, and some have never been made.", "series": ["Exchange of Cl in MO2Cl2 with HF, in the gas", "Exchange of Cl in WO2Cl2 with a co-reactant, in the gas"], "method": {"program": "The DFT code, in Gaussian basis sets, with all electrons and scalar relativity (X2C).", "structures": "Shapes, conformers and spins were searched with the learned potential OrbMol-v2. The lowest few of each spin were then relaxed in PBE0-D3(BJ), which also gave the harmonic vibrations. That used x2c-TZVPPall on C and H, and the energies' basis on other atoms.", "energies": "Single points on those structures, each with a search for lower electronic states, in x2c-TZVPPall (quadruple zeta from K on) with added diffuse functions, and with no counterpoise correction. Open shells are unrestricted, and so is a singlet where that lowers it. Each species has the spin that is lowest in ωB97M-V, which is the main method. ωB97M(2) is a double hybrid.", "CCSD(T)": "On restricted Hartree–Fock orbitals, in x2c-TZVPPall, plus MP2's change on going to x2c-QZVPPall with added diffuse functions. Hf to Hg instead have cc-pwCVTZ-PP and cc-pwCVQZ-PP, with core potentials. The valence is correlated, with any shells just under it, and the rest is frozen. It isn't extrapolated to a complete basis.", "thermal_terms": "An ideal gas at 1 bar, of rigid rotors with PBE0-D3(BJ)'s unscaled harmonic vibrations. The entropy of modes under about 100 cm⁻¹ is damped by Grimme's formula. Only one conformer counts, so entropies and free energies of floppy molecules are rough. All the methods share these terms, and the spin–orbit shift.", "charges_and_bond_orders": "Intrinsic charges and spin populations come from the DFT code's own form of intrinsic atomic orbitals, and bond orders are Wiberg–Mayer indices in similar orbitals.", "spin_orbit_coupling": "Its shift is that of self-consistent two-component PBE0, in a triple-zeta basis with spin–orbit core potentials on heavy atoms. A light degenerate radical has its first-order lowering instead, and a free F, Cl or Br atom has its hydride's shift plus that lowering (an atom's from the DFT code's built-in PBE atom)."}, "check_against_measurements": "On 30 measured exchange enthalpies (nearly all the mean, per ligand, of replacing all of a centre's halides, methyls or hydrides with HF or water), ωB97M-V is off by a mean of 5 kJ/mol (11%), and passes the marks that were set beforehand. Its changes between like molecules are 19% off, and 58 of the 58 clear ones have the right sign. The other methods' mean errors are PBE0-D3(BJ) 15% on 32, r²SCAN-D4 10% on 32, ωB97M(2) 9.7%, CCSD(T) 7.6%. Cases that the two ωB97M functionals were probably fitted to don't count for those.", "check_of_the_search": "Of 139 random reactions that were searched again, with 2.5 times the effort and other random starts, 0 of 263 species and 2 of 32 saddles came out over 4 kJ/mol lower. The largest fall in a barrier was 41 kJ/mol (13%). The reaction enthalpies moved by a mean of 0.1 kJ/mol (0.04%). That leaves out 1 whose repeat hadn't ended.", "products_less_reactants": {"enthalpy_at_298_K_kJ_per_mol": {"ωB97M-V": -4.3, "PBE0-D3(BJ)": 3.3, "r²SCAN-D4": -4.8, "ωB97M(2)": 2.8, "CCSD(T)": 2.6}, "agreement": "The 5 values leave its sign open, as at least one is within 4 kJ/mol of zero. They span 8 kJ/mol, or 189% of ωB97M-V's.", "its_parts_kJ_per_mol": {"ωB97M-V electronic energy": 0.6, "spin–orbit shift": 0.4, "PBE0-D3(BJ) zero-point energy": -4.4, "heating to 298 K": -0.9}, "PBE0-D3(BJ)_entropy_at_298_K_J_per_mol_K": 8, "ωB97M-V_Gibbs_energy_at_1_bar_kJ_per_mol": {"298 K": -7, "500 K": -8, "700 K": -10}, "D3(BJ)_dispersion's_part_of_PBE0's_value_kJ_per_mol": 3.5}, "barrier": {"path": "One step, in the reactant's spin, in which one molecule of the co-reactant binds to the centre, and passes a hydrogen to the leaving ligand's donor atom. No other mechanism was searched, and one may be faster. Any complex of the two reactants isn't calculated here. Where a Lewis acid meets a base such as NH3 or H2O, the barrier from their complex can be higher by 100 kJ/mol or more.", "search": "It's the lowest found in 16 tries with the learned potential OrbMol-v2, refined in PBE0-D3(BJ). It was followed downhill to both sides in PBE0-D3(BJ) too.", "check_against_measurements": "This kind of step is unchecked, as the check had no such case. A check on 9 measured activation energies (of β-hydride elimination from alkyls of B, Al and Ga, and of the decay of SiH4, Si2H6 and GeH4) missed its marks, as only 5 gave a saddle in PBE0. With ωB97M-V added for such saddles, 9 of the same cases give one, and ωB97M-V is off by a mean of 10 kJ/mol (6.3%), and most on Si2H6, whose saddle lies under its products. Its changes between like molecules are 83% off, and too few are clear for a verdict.", "from_the_separate_reactants_to_the_saddle_without_tunnelling": {"enthalpy_at_298_K_kJ_per_mol": {"ωB97M-V": 39.8, "PBE0-D3(BJ)": 39.4, "r²SCAN-D4": 26.9, "ωB97M(2)": 40.7, "CCSD(T)": 45.4}, "agreement": "The 5 values agree on its sign. They span 18 kJ/mol, or 46% of ωB97M-V's.", "its_parts_kJ_per_mol": {"ωB97M-V electronic energy": 48.0, "spin–orbit shift": 0.9, "PBE0-D3(BJ) zero-point energy": -3.9, "heating to 298 K": -5.2}, "PBE0-D3(BJ)_entropy_at_298_K_J_per_mol_K": -142, "ωB97M-V_Gibbs_energy_at_1_bar_kJ_per_mol": {"298 K": 82, "500 K": 112, "700 K": 142}, "D3(BJ)_dispersion's_part_of_PBE0's_value_kJ_per_mol": -5.1}, "saddle_in_PBE0-D3(BJ)": {"imaginary_wavenumber_cm⁻¹": 496, "breaking": [{"bond": "F–H", "length_Å": 1.243, "order": 0.28}, {"bond": "W–Cl", "length_Å": 2.611, "order": 0.35}], "forming": [{"bond": "Cl–H", "length_Å": 1.462, "order": 0.58}, {"bond": "W–F", "length_Å": 2.032, "order": 0.4}], "moving_hydrogen's_intrinsic_charge_e": 0.33, "centre's_intrinsic_charge_e": 1.78, "atoms_Å": "W 0.000 0.000 0.000; O -0.621 0.722 -1.387; O -1.168 0.180 1.198; Cl 2.514 -0.587 0.392; Cl -0.175 -2.202 -0.496; F 1.159 1.565 0.578; H 2.145 0.809 0.617"}}, "rates": {"method": "Transition-state theory for this one path, with no tunnelling or recrossing, for a free precursor molecule in 100 Pa of the co-reactant. It's capped where the step or its reverse would outrun the collisions of hard spheres 5 Å across. Where the two bind by over about 90 kJ/mol, most of the precursor can be held as their complex, and reacts more slowly than this. It's the forward rate alone, in the high-pressure limit, so a small molecule at a reactor's pressure can be far slower, and a surface far faster. The rates aren't checked against measurements, and an error of 10 kJ/mol changes one 8-fold at 300 °C. The methods share their entropies, whose error can be tenfold too, and isn't in the spread.", "200 °C": {"log10_of_the_rate_per_s": {"ωB97M-V": -1.9, "PBE0-D3(BJ)": -1.9, "r²SCAN-D4": -0.5, "ωB97M(2)": -2.0, "CCSD(T)": -2.5}, "spread_across_methods_in_powers_of_ten": 2.0, "in_ωB97M-V": {"set_by": "the saddle", "ΔH_kJ_per_mol": 39, "log10_of_the_prefactor_of_exp(−ΔH/RT)_per_s": 2.4}}, "300 °C": {"log10_of_the_rate_per_s": {"ωB97M-V": -1.1, "PBE0-D3(BJ)": -1.1, "r²SCAN-D4": 0.1, "ωB97M(2)": -1.2, "CCSD(T)": -1.6}, "spread_across_methods_in_powers_of_ten": 1.7, "in_ωB97M-V": {"set_by": "the saddle", "ΔH_kJ_per_mol": 39, "log10_of_the_prefactor_of_exp(−ΔH/RT)_per_s": 2.4}}, "400 °C": {"log10_of_the_rate_per_s": {"ωB97M-V": -0.5, "PBE0-D3(BJ)": -0.5, "r²SCAN-D4": 0.5, "ωB97M(2)": -0.6, "CCSD(T)": -1.0}, "spread_across_methods_in_powers_of_ten": 1.4, "in_ωB97M-V": {"set_by": "the saddle", "ΔH_kJ_per_mol": 39, "log10_of_the_prefactor_of_exp(−ΔH/RT)_per_s": 2.5}}}, "species": [{"species": "WO2Cl2", "name": "dichlorodioxotungsten", "formula": "Cl2O2W", "spin": "singlet", "starts_relaxed": {"by the learned potential": 16, "by DFT, until clearly higher": 3}, "in_PBE0-D3(BJ)": {"bonds_to_the_centre": [{"ligand": "O", "count": 2, "distances_Å": {"W–O": 1.687}, "bond_order": 1.84, "relaxed_force_constant_N_per_m": 936, "ligand's_intrinsic_charge_e": -0.53}, {"ligand": "Cl", "count": 2, "distances_Å": {"W–Cl": 2.245}, "bond_order": 0.9, "relaxed_force_constant_N_per_m": 306, "ligand's_intrinsic_charge_e": -0.31}], "angles_degrees": {"Cl–W–Cl": [113], "Cl–W–O": [109], "O–W–O": [107]}, "centre's_charge_e": {"intrinsic": 1.67, "Bader": 2.7}, "dipole_moment_D": 1.99, "highest_filled_level_eV": -9.7, "orbital_gap_eV": 6.4, "zero_point_energy_kJ_per_mol": 24.3, "entropy_at_298_K_J_per_mol_K": 344, "strongest_harmonic_infrared_bands_[cm⁻¹,km/mol]": [[168, 3], [236, 7], [433, 118], [1026, 164], [1073, 91]], "atoms_Å": "W 0.000 0.000 0.000; O -0.208 1.270 -1.090; O -0.888 0.390 1.380; Cl 2.172 -0.157 0.544; Cl -0.824 -1.885 -0.900"}}, {"species": "HF", "name": "hydrogen fluoride", "formula": "HF", "smiles": "F", "spin": "singlet"}, {"species": "WO2FCl", "name": "chlorofluorodioxotungsten", "formula": "ClFO2W", "spin": "singlet", "starts_relaxed": {"by the learned potential": 16, "by DFT, until clearly higher": 3}, "in_PBE0-D3(BJ)": {"bonds_to_the_centre": [{"ligand": "O", "count": 2, "distances_Å": {"W–O": 1.687}, "bond_order": 1.84, "relaxed_force_constant_N_per_m": 944, "ligand's_intrinsic_charge_e": -0.55}, {"ligand": "F", "count": 1, "distances_Å": {"W–F": 1.843}, "bond_order": 0.74, "relaxed_force_constant_N_per_m": 502, "ligand's_intrinsic_charge_e": -0.47}, {"ligand": "Cl", "count": 1, "distances_Å": {"W–Cl": 2.246}, "bond_order": 0.9, "relaxed_force_constant_N_per_m": 309, "ligand's_intrinsic_charge_e": -0.32}], "angles_degrees": {"Cl–W–F": [113], "Cl–W–O": [109], "F–W–O": [109], "O–W–O": [107]}, "centre's_charge_e": {"intrinsic": 1.88, "Bader": 2.86}, "dipole_moment_D": 1.9, "highest_filled_level_eV": -9.75, "orbital_gap_eV": 6.78, "zero_point_energy_kJ_per_mol": 26.7, "entropy_at_298_K_J_per_mol_K": 339, "strongest_harmonic_infrared_bands_[cm⁻¹,km/mol]": [[253, 14], [436, 58], [714, 110], [1031, 185], [1078, 80]], "atoms_Å": "W 0.000 0.000 0.000; O 1.249 -0.884 -0.710; O 0.534 1.596 0.110; F -0.329 -0.653 1.691; Cl -1.799 -0.076 -1.342"}}, {"species": "HCl", "name": "hydrogen chloride", "formula": "HCl", "smiles": "Cl", "spin": "singlet"}], "run_times": ["search over shapes, conformers and spins, with the learned potential OrbMol-v2, 4 runs (2 to 5 atoms): 9 to 18 s each on 4 vCPUs (AMD EPYC, Intel Xeon).", "PBE0-D3(BJ) relaxations and vibrations, in the DFT code, 4 runs (2 to 5 atoms): 4 to 298 s each on 4 vCPUs (AMD EPYC).", "single points in four functionals, with PBE0's charges and bond orders, in the DFT code, 5 runs (2 to 7 atoms): 8 to 107 s each on 4 vCPUs (AMD EPYC).", "PBE0 single points without and with spin–orbit coupling, in the DFT code, 5 runs (2 to 7 atoms): 3 to 12 s each on 4 vCPUs (AMD EPYC).", "CCSD(T) in a triple-zeta basis, and MP2 in a quadruple-zeta one, in the DFT code, 2 runs (5 to 7 atoms): 21 to 57 s each on 16 vCPUs (AMD EPYC).", "CCSD(T) in a triple-zeta basis, and MP2 in a quadruple-zeta one, in the DFT code, 2 runs (2 atoms): 3 s each on 4 vCPUs (AMD EPYC).", "CCSD(T) in a triple-zeta basis, and MP2 in a quadruple-zeta one, in the DFT code (5 atoms): 52 s on 8 vCPUs (AMD EPYC).", "search for the saddle point, with the learned potential OrbMol-v2 (7 atoms): 85 s on 4 vCPUs (AMD EPYC).", "PBE0-D3(BJ) saddle search and vibrations, in the DFT code (7 atoms): 961 s on 4 vCPUs (AMD EPYC)."]}